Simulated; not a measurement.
{"formula": "CdZnSeS", "space_group": "R3m", "property": "surface energy and band edges", "of": {"face": "(1 0 -1 4)", "terminations": ["Cd, with S at 1.45 Å beneath it as cut", "Zn, with Se at 1.39 Å beneath it as cut"]}, "method": {"name": "r²SCAN on a slab, with HSE06 for the band edges that are marked so", "program": "dft", "known_error": "In our tests on ten faces, ionisation energies were on average 0.4 eV off in HSE06 and 0.8 in r²SCAN, and up to 1.1 and 1.7 too low (MgO), and seven faces' affinities 0.3 and 0.4 eV off on average, and up to 0.9 and 1.2; the surface energy is untested."}, "notes": ["The cut isn't flat, but goes round some atoms.", "The cut breaks 6.0 Zn–S (2.43 Å), 3.0 Cd–S (2.53 Å) and 3.0 Cd–Se (2.59 Å) bonds per nm², for the two new faces together.", "The slab's two sides differ, so its energy and stress are their means, and any pair of numbers is in the order of the terminations.", "The slab is bare and stoichiometric. A learned potential (PET-OMat) chose its cut and starting positions, from which r²SCAN relaxed it, with its middle held. A reconstruction may have been missed.", "The remaining notes are on the crystal's structure and ground state.", "The gap in r²SCAN is typically 20 to 30% too narrow, by our tests."], "caution": "Some of these results are doubtful; see the notes after them.", "structure": {"cell": {"a": 4.045, "c": 20.293}, "sites": [["Cd", "3a", 0, 0, 0], ["Zn", "3a", 0, 0, 0.4908], ["Se", "3a", 0, 0, 0.6111], ["S", "3a", 0, 0, 0.1246]], "relaxed_in": "r²SCAN", "starting_structure": "a calculated one from the Alexandria database", "slab": {"atoms": 28, "thickness_A": 20.2, "surface_cell": {"a": 4.04, "b": 8.22, "gamma": 90.0}}}, "values": {"mean_surface_energy_J_per_m2": 0.4, "ionisation_energy_eV": [4.95, 6.1], "electron_affinity_eV": [3.84, 4.99], "ionisation_energy_hse06_eV": [5.23, 6.42], "electron_affinity_hse06_eV": [3.6, 4.8], "mean_tensile_surface_stress_averaged_over_directions_N_per_m": 0.4, "outer_atoms_move_out_from_slab_middle_A": [{"Cd": -1.15}, {"Zn": -1.71}]}, "ground_state": {"method": "r²SCAN", "program": "dft", "energy_above_hull_meV_per_atom": 86, "magnetic_order": "none"}, "notes_on_the_results": {"notes": ["Relaxing forms new Cd–S bonds of 2.63 Å in place of severed ones.", "It moves Cd atoms by up to 2.8 Å, so the values are of a face that has rearranged, and may no longer end as it was cut.", "The surface energy isn't converged with thickness: a thinner slab gives 0.48 J/m²."]}, "run_times": {"this_property": ["The learned potential PET-OMat, first guess at the structure, which DFT may not use (4 atoms): 16 s on 4 vCPUs (Intel Xeon).", "The learned potential PET-OMat, screening and relaxations of candidate slabs, 5 runs (at most 128 atoms): from 45 s (1 face) to 2.8 min (12 faces) on 16 vCPUs (AMD EPYC), summing to 7.0 min.", "r²SCAN relaxation in a fixed cell (28 atoms, 9 k-points, cell with vacuum, 5 steps): 82 s on 4 vCPUs (AMD EPYC 7R13).", "r²SCAN relaxation in a fixed cell, 3 runs (cell with vacuum): from 11 s (20 atoms, 8 k-points, 6 steps) to 27 s (28 atoms, 8 k-points, 7 steps) on 16 vCPUs, summing to 57 s.", "r²SCAN single point, 11 runs: from 3 s (4 atoms, 108 k-points) to 2.0 min (4 atoms, 2,254 k-points) on 4 vCPUs, summing to 7.9 min.", "r²SCAN single point, 12 runs: from 11 s (28 atoms, 15 k-points, cell with vacuum) to 3.5 min (32 atoms, 84 k-points, cell with vacuum) on 16 vCPUs, summing to 16 min.", "r²SCAN single point with band energies, 2 runs (cell with vacuum): 39 s (40 atoms, 9 k-points, bands at 20 k-points) and 73 s (28 atoms, 15 k-points, bands at 26 k-points) on 16 vCPUs.", "r²SCAN single point with band energies, 2 runs (4 atoms, bands at 1 k-point): 4 s (75 k-points) and 5 s (196 k-points) on 4 vCPUs (AMD EPYC).", "HSE06 single point (4 atoms, 196 k-points): 11 s on 16 vCPUs (AMD EPYC).", "HSE06 single point, 2 runs (cell with vacuum): 33 s (28 atoms, 4 k-points) and 37 s (20 atoms, 6 k-points) on 16 vCPUs.", "Together these used 7.8 vCPU-hours.", "These runs were for 6 cuts of its faces together."]}}